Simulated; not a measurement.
{"material": "amorphous Sc₀.₈Si₀.₂O₁.₆ on 4H-SiC", "family": "amorphous insulators on GaN and silicon carbide", "design": {"channel": "4H-SiC", "host": "Sc", "guest": "Si", "share": 0.2, "nitrogen": 0}, "what": "one periodic stack of amorphous Sc₀.₈Si₀.₂O₁.₆ and 4H-SiC(0001), with two interfaces", "formula": "Sc32C120H24O76Si128", "method": "Quenched from the melt with the learned potential PET-MAD, and partly relaxed in r²SCAN with the channel's inner planes held. The barriers use this stack's line-up, HSE06 edges for the channel, and dielectric-dependent PBE0 edges for the vibrating glass. The channel is two mirrored halves, whose backs are capped with hydrogen and face each other across a gap.", "check_against_measurements": {"summary": "Barriers for holes were compared with 18 photoemission values from three groups, mostly of simple oxides on GaN. A change of insulator within one group's values was 0.63 eV off, against 1.03 eV for predicting no change, but among the metal oxides alone it was hardly better than predicting no change. Barriers for electrons failed the same check (1.6 eV off, no better than no change), and oxynitrides, the interface's own dipole and the other properties are unchecked.", "properties": {"barrier for holes": {"bar": "missed, with an error in a change of 0.63 eV, where 0.5 was allowed and predicting no change gives 1.03", "least_change_taken_as_resolved": "0.65 eV"}}, "failed": {"barrier for electrons": "an error in a change of 1.63 eV, against a bar of 0.50 and 1.60 for predicting no change"}}, "known_limit": "Against 12 measured cases on GaN and SiC, ten of this method's conduction edges were within about 0.8 eV, as often high as low. MgO's was about 3 eV too low, and that of an oxide of Al and Ti 1.5 eV too high. So a change in the barrier for electrons between insulators was no better than predicting none.", "caveats": ["By our own rule, a cell is partly crystallised if its cations' strongest Bragg peak is over half a perfect crystal's. Glassy ones have 0.15 to 0.4 of it, and some lie between.", "The hybrid's gaps of these glasses can miss those of real films by about 2 eV either way. Silica's is 9.9 eV against a measured 8.9 (Afanas'ev and Stesmans, 2000), and MgO's barriers on GaN are 2.3 eV for holes and 0.1 for electrons, against a measured 1.2 and 2.8 (Supardan and colleagues, 2019)."], "quench_ps": 13.8, "partly_crystallised": false, "strongest_bragg_peak_of_the_cations": 0.349, "barriers_ev": {"electrons": 0.566, "holes": 2.787}, "r2scan_gap_at_one_k_point_ev": 2.78, "largest_force_left_ev_angstrom": 0.132, "structure_from_learned_potential": {"lattice_angstrom": [[9.228, 5.328, 0.0], [-9.228, 5.328, 0.0], [0.0, 0.0, 45.789]], "sites_fractional": [["Si", 0.0006, 0.502, 0.5988], ["Si", 0.1672, 0.8378, 0.5997], ["Si", 0.002, 0.0029, 0.5996], ["Si", 0.169, 0.3394, 0.5994], ["Si", 0.3376, 0.6711, 0.5984], ["Si", 0.3364, 0.1704, 0.5991], ["Si", 0.5037, 0.5031, 0.5979], ["Si", 0.6736, 0.8361, 0.5972], ["Si", 0.5032, 0.0036, 0.601], ["Si", 0.6721, 0.3371, 0.5968], ["Si", 0.8363, 0.6683, 0.5985], ["Si", 0.8354, 0.1673, 0.5988], ["C", 0.1688, 0.6696, 0.5858], ["C", 0.3363, 0.0032, 0.5861], ["C", 0.169, 0.1706, 0.5859], ["C", 0.3357, 0.503, 0.5849], ["C", 0.5041, 0.8376, 0.5855], ["C", 0.5025, 0.3353, 0.5848], ["C", 0.6694, 0.6675, 0.5841], ["C", 0.8379, 0.0037, 0.5846], ["C", 0.6689, 0.1676, 0.5851], ["C", 0.8373, 0.5031, 0.584], ["C", 0.0016, 0.8374, 0.5849], ["C", 0.0016, 0.3356, 0.5852], ["Si", 0.1667, 0.6672, 0.544], ["Si", 0.3339, 0.0005, 0.5443], ["Si", 0.1668, 0.1671, 0.5441], ["Si", 0.3335, 0.5004, 0.5436], ["Si", 0.5004, 0.8343, 0.5439], ["Si", 0.5001, 0.3334, 0.5434], ["Si", 0.6671, 0.6666, 0.5433], ["Si", 0.8344, 0.0007, 0.5435], ["Si", 0.6668, 0.1662, 0.5438], ["Si", 0.8342, 0.5006, 0.5432], ["Si", 0.0002, 0.8343, 0.5438], ["Si", 0.0002, 0.3336, 0.5438], ["C", 0.1667, 0.5, 0.5299], ["C", 0.3333, 0.8333, 0.5299], ["C", 0.1667, 1.0, 0.5299], ["C", 0.3333, 0.3333, 0.5299], ["C", 0.5, 0.6667, 0.5299], ["C", 0.5, 0.1667, 0.5299], ["C", 0.6667, 0.5, 0.5299], ["C", 0.8333, 0.8333, 0.5299], ["C", 0.6667, 1.0, 0.5299], ["C", 0.8333, 0.3333, 0.5299], ["C", 0.0, 0.6667, 0.5299], ["C", 0.0, 0.1667, 0.5299], ["Si", 0.1667, 0.5, 0.4885], ["Si", 0.3333, 0.8333, 0.4885], ["Si", 0.1667, 1.0, 0.4885], ["Si", 0.3333, 0.3333, 0.4885], ["Si", 0.5, 0.6667, 0.4885], ["Si", 0.5, 0.1667, 0.4885], ["Si", 0.6667, 0.5, 0.4885], ["Si", 0.8333, 0.8333, 0.4885], ["Si", 0.6667, 1.0, 0.4885], ["Si", 0.8333, 0.3333, 0.4885], ["Si", 0.0, 0.6667, 0.4885], ["Si", 0.0, 0.1667, 0.4885], ["C", 0.1667, 0.6667, 0.4747], ["C", 0.3333, 0.0, 0.4747], ["C", 0.1667, 0.1667, 0.4747], ["C", 0.3333, 0.5, 0.4747], ["C", 0.5, 0.8333, 0.4747], ["C", 0.5, 0.3333, 0.4747], ["C", 0.6667, 0.6667, 0.4747], ["C", 0.8333, 0.0, 0.4747], ["C", 0.6667, 0.1667, 0.4747], ["C", 0.8333, 0.5, 0.4747], ["C", 0.0, 0.8333, 0.4747], ["C", 0.0, 0.3333, 0.4747], ["Si", 0.1667, 0.6667, 0.4335], ["Si", 0.3333, 0.0, 0.4335], ["Si", 0.1667, 0.1667, 0.4335], ["Si", 0.3333, 0.5, 0.4335], ["Si", 0.5, 0.8333, 0.4335], ["Si", 0.5, 0.3333, 0.4335], ["Si", 0.6667, 0.6667, 0.4335], ["Si", 0.8333, 0.0, 0.4335], ["Si", 0.6667, 0.1667, 0.4335], ["Si", 0.8333, 0.5, 0.4335], ["Si", 0.0, 0.8333, 0.4335], ["Si", 0.0, 0.3333, 0.4335], ["C", 1.0, 0.5, 0.4199], ["C", 0.1667, 0.8333, 0.4199], ["C", 0.0, 0.0, 0.4199], ["C", 0.1667, 0.3333, 0.4199], ["C", 0.3333, 0.6667, 0.4199], ["C", 0.3333, 0.1667, 0.4199], ["C", 0.5, 0.5, 0.4199], ["C", 0.6667, 0.8333, 0.4199], ["C", 0.5, 1.0, 0.4199], ["C", 0.6667, 0.3333, 0.4199], ["C", 0.8333, 0.6667, 0.4199], ["C", 0.8333, 0.1667, 0.4199], ["Si", 1.0, 0.5, 0.3785], ["Si", 0.1667, 0.8333, 0.3785], ["Si", 0.0, 0.0, 0.3785], ["Si", 0.1667, 0.3333, 0.3785], ["Si", 0.3333, 0.6667, 0.3785], ["Si", 0.3333, 0.1667, 0.3785], ["Si", 0.5, 0.5, 0.3785], ["Si", 0.6667, 0.8333, 0.3785], ["Si", 0.5, 1.0, 0.3785], ["Si", 0.6667, 0.3333, 0.3785], ["Si", 0.8333, 0.6667, 0.3785], ["Si", 0.8333, 0.1667, 0.3785], ["C", 0.1667, 0.6667, 0.3648], ["C", 0.3333, 0.0, 0.3648], ["C", 0.1667, 0.1667, 0.3648], ["C", 0.3333, 0.5, 0.3648], ["C", 0.5, 0.8333, 0.3648], ["C", 0.5, 0.3333, 0.3648], ["C", 0.6667, 0.6667, 0.3648], ["C", 0.8333, 0.0, 0.3648], ["C", 0.6667, 0.1667, 0.3648], ["C", 0.8333, 0.5, 0.3648], ["C", 0.0, 0.8333, 0.3648], ["C", 0.0, 0.3333, 0.3648], ["H", 0.1667, 0.6667, 0.3414], ["H", 0.3333, 0.0, 0.3414], ["H", 0.1667, 0.1667, 0.3414], ["H", 0.3333, 0.5, 0.3414], ["H", 0.5, 0.8333, 0.3414], ["H", 0.5, 0.3333, 0.3414], ["H", 0.6667, 0.6667, 0.3414], ["H", 0.8333, 0.0, 0.3414], ["H", 0.6667, 0.1667, 0.3414], ["H", 0.8333, 0.5, 0.3414], ["H", 0.0, 0.8333, 0.3414], ["H", 0.0, 0.3333, 0.3414], ["Si", 0.9992, 0.501, 1.0], ["Si", 0.1651, 0.8326, 1.0], ["Si", 0.0, 0.0003, 0.0003], ["Si", 0.1675, 0.335, 0.0003], ["Si", 0.3325, 0.6692, 0.9999], ["Si", 0.3348, 0.1685, 0.9983], ["Si", 0.4963, 0.4999, 0.9997], ["Si", 0.6662, 0.8374, 0.0003], ["Si", 0.4982, 0.0005, 0.9992], ["Si", 0.665, 0.3356, 0.9985], ["Si", 0.8317, 0.6676, 1.0], ["Si", 0.8336, 0.1679, 0.9998], ["C", 0.1655, 0.6667, 0.0139], ["C", 0.3321, 0.0004, 0.0131], ["C", 0.1679, 0.1683, 0.0134], ["C", 0.3321, 0.5021, 0.0137], ["C", 0.4991, 0.8352, 0.0136], ["C", 0.5001, 0.3352, 0.0133], ["C", 0.6654, 0.6684, 0.0132], ["C", 0.8331, 0.002, 0.0139], ["C", 0.666, 0.168, 0.0126], ["C", 0.8322, 0.5009, 0.0132], ["C", 0.9988, 0.8329, 0.0136], ["C", 0.9995, 0.3343, 0.0135], ["Si", 0.1665, 0.6666, 0.055], ["Si", 0.3332, 0.0002, 0.0545], ["Si", 0.1673, 0.167, 0.0547], ["Si", 0.3331, 0.5004, 0.0549], ["Si", 0.4997, 0.8337, 0.0549], ["Si", 0.5, 0.3335, 0.0545], ["Si", 0.6665, 0.6669, 0.0547], ["Si", 0.8333, 0.0005, 0.055], ["Si", 0.6663, 0.1669, 0.0544], ["Si", 0.8329, 0.5, 0.0547], ["Si", 0.9998, 0.8331, 0.0549], ["Si", 0.9998, 0.3334, 0.0549], ["C", 0.1667, 0.5, 0.0686], ["C", 0.3333, 0.8333, 0.0686], ["C", 0.1667, 1.0, 0.0686], ["C", 0.3333, 0.3333, 0.0686], ["C", 0.5, 0.6667, 0.0686], ["C", 0.5, 0.1667, 0.0686], ["C", 0.6667, 0.5, 0.0686], ["C", 0.8333, 0.8333, 0.0686], ["C", 0.6667, 1.0, 0.0686], ["C", 0.8333, 0.3333, 0.0686], ["C", 0.0, 0.6667, 0.0686], ["C", 0.0, 0.1667, 0.0686], ["Si", 0.1667, 0.5, 0.11], ["Si", 0.3333, 0.8333, 0.11], ["Si", 0.1667, 1.0, 0.11], ["Si", 0.3333, 0.3333, 0.11], ["Si", 0.5, 0.6667, 0.11], ["Si", 0.5, 0.1667, 0.11], ["Si", 0.6667, 0.5, 0.11], ["Si", 0.8333, 0.8333, 0.11], ["Si", 0.6667, 1.0, 0.11], ["Si", 0.8333, 0.3333, 0.11], ["Si", 0.0, 0.6667, 0.11], ["Si", 0.0, 0.1667, 0.11], ["C", 0.1667, 0.6667, 0.1238], ["C", 0.3333, 0.0, 0.1238], ["C", 0.1667, 0.1667, 0.1238], ["C", 0.3333, 0.5, 0.1238], ["C", 0.5, 0.8333, 0.1238], ["C", 0.5, 0.3333, 0.1238], ["C", 0.6667, 0.6667, 0.1238], ["C", 0.8333, 0.0, 0.1238], ["C", 0.6667, 0.1667, 0.1238], ["C", 0.8333, 0.5, 0.1238], ["C", 0.0, 0.8333, 0.1238], ["C", 0.0, 0.3333, 0.1238], ["Si", 0.1667, 0.6667, 0.165], ["Si", 0.3333, 0.0, 0.165], ["Si", 0.1667, 0.1667, 0.165], ["Si", 0.3333, 0.5, 0.165], ["Si", 0.5, 0.8333, 0.165], ["Si", 0.5, 0.3333, 0.165], ["Si", 0.6667, 0.6667, 0.165], ["Si", 0.8333, 0.0, 0.165], ["Si", 0.6667, 0.1667, 0.165], ["Si", 0.8333, 0.5, 0.165], ["Si", 0.0, 0.8333, 0.165], ["Si", 0.0, 0.3333, 0.165], ["C", 1.0, 0.5, 0.1786], ["C", 0.1667, 0.8333, 0.1786], ["C", 0.0, 0.0, 0.1786], ["C", 0.1667, 0.3333, 0.1786], ["C", 0.3333, 0.6667, 0.1786], ["C", 0.3333, 0.1667, 0.1786], ["C", 0.5, 0.5, 0.1786], ["C", 0.6667, 0.8333, 0.1786], ["C", 0.5, 1.0, 0.1786], ["C", 0.6667, 0.3333, 0.1786], ["C", 0.8333, 0.6667, 0.1786], ["C", 0.8333, 0.1667, 0.1786], ["Si", 1.0, 0.5, 0.22], ["Si", 0.1667, 0.8333, 0.22], ["Si", 0.0, 0.0, 0.22], ["Si", 0.1667, 0.3333, 0.22], ["Si", 0.3333, 0.6667, 0.22], ["Si", 0.3333, 0.1667, 0.22], ["Si", 0.5, 0.5, 0.22], ["Si", 0.6667, 0.8333, 0.22], ["Si", 0.5, 1.0, 0.22], ["Si", 0.6667, 0.3333, 0.22], ["Si", 0.8333, 0.6667, 0.22], ["Si", 0.8333, 0.1667, 0.22], ["C", 0.1667, 0.6667, 0.2337], ["C", 0.3333, 0.0, 0.2337], ["C", 0.1667, 0.1667, 0.2337], ["C", 0.3333, 0.5, 0.2337], ["C", 0.5, 0.8333, 0.2337], ["C", 0.5, 0.3333, 0.2337], ["C", 0.6667, 0.6667, 0.2337], ["C", 0.8333, 0.0, 0.2337], ["C", 0.6667, 0.1667, 0.2337], ["C", 0.8333, 0.5, 0.2337], ["C", 0.0, 0.8333, 0.2337], ["C", 0.0, 0.3333, 0.2337], ["H", 0.1667, 0.6667, 0.2571], ["H", 0.3333, 0.0, 0.2571], ["H", 0.1667, 0.1667, 0.2571], ["H", 0.3333, 0.5, 0.2571], ["H", 0.5, 0.8333, 0.2571], ["H", 0.5, 0.3333, 0.2571], ["H", 0.6667, 0.6667, 0.2571], ["H", 0.8333, 0.0, 0.2571], ["H", 0.6667, 0.1667, 0.2571], ["H", 0.8333, 0.5, 0.2571], ["H", 0.0, 0.8333, 0.2571], ["H", 0.0, 0.3333, 0.2571], ["O", 0.6516, 0.1748, 0.9182], ["Si", 0.4114, 0.4292, 0.8819], ["Sc", 0.821, 0.9828, 0.6665], ["Sc", 0.3263, 0.8475, 0.9356], ["Sc", 0.1673, 0.1911, 0.6591], ["O", 0.2595, 0.3274, 0.8632], ["O", 0.3482, 0.1743, 0.9633], ["O", 0.7679, 0.1419, 0.69], ["O", 0.6079, 0.2529, 0.6848], ["O", 0.8818, 0.5023, 0.909], ["O", 0.4705, 0.3455, 0.9013], ["O", 0.3399, 0.6507, 0.8448], ["O", 0.9509, 0.7638, 0.8126], ["O", 0.3641, 0.6351, 0.7761], ["O", 0.1596, 0.8187, 0.9642], ["Sc", 0.6964, 0.6561, 0.8285], ["O", 0.843, 0.6637, 0.6336], ["O", 0.846, 0.8104, 0.6862], ["Sc", 0.8647, 0.892, 0.8912], ["O", 0.0505, 0.6605, 0.85], ["O", 0.0151, 0.1321, 0.6901], ["O", 0.3072, 0.0092, 0.9107], ["O", 0.4214, 0.4661, 0.7383], ["Sc", 0.7432, 0.5001, 0.7676], ["Sc", 0.2288, 0.447, 0.8326], ["O", 0.3404, 0.1873, 0.6355], ["O", 0.5885, 0.5579, 0.6901], ["O", 0.2603, 0.3638, 0.7904], ["O", 0.7356, 0.6516, 0.7389], ["Sc", 0.5197, 0.3407, 0.6577], ["Sc", 0.5203, 0.6855, 0.6575], ["O", 0.0407, 0.3483, 0.9124], ["O", 0.1096, 0.1035, 0.9024], ["Sc", 0.8748, 0.3037, 0.7868], ["O", 0.9937, 0.5001, 0.9639], ["O", 0.6067, 0.5429, 0.7917], ["Si", 0.4133, 0.4659, 0.7032], ["O", 0.8397, 0.1692, 0.9632], ["Sc", 0.2244, 0.5093, 0.935], ["O", 0.6025, 0.8644, 0.681], ["Sc", 0.6507, 0.6678, 0.9439], ["O", 0.2589, 0.8257, 0.8047], ["Sc", 0.0387, 0.526, 0.8822], ["O", 0.495, 0.9924, 0.9631], ["O", 0.8265, 0.6673, 0.9633], ["Si", 0.7427, 0.9827, 0.8307], ["Sc", 0.4926, 0.7359, 0.8794], ["O", 0.5077, 0.0091, 0.6365], ["Sc", 0.0249, 0.5753, 0.7207], ["O", 0.6793, 0.3433, 0.6326], ["Sc", 0.6602, 0.9997, 0.9322], ["O", 0.6885, 0.8349, 0.6325], ["O", 0.3504, 0.309, 0.6878], ["Sc", 0.6609, 0.2439, 0.7263], ["O", 0.3447, 0.6684, 0.6346], ["O", 0.1215, 0.9355, 0.8621], ["O", 0.4817, 0.8561, 0.9105], ["O", 0.3274, 0.6741, 0.964], ["Sc", 0.1707, 0.5502, 0.6634], ["O", 0.5273, 0.5501, 0.8579], ["O", 0.1202, 0.4046, 0.7433], ["O", 0.8435, 0.4616, 0.8], ["Sc", 0.8198, 0.3143, 0.6604], ["Sc", 0.5475, 0.0119, 0.679], ["O", 0.6658, 0.8419, 0.9641], ["Sc", 0.567, 0.6645, 0.7623], ["O", 0.1405, 0.6923, 0.6861], ["O", 0.8334, 0.1633, 0.6349], ["O", 0.1693, 0.3485, 0.6357], ["O", 0.5844, 0.9199, 0.8477], ["Sc", 0.3807, 0.2873, 0.7679], ["O", 0.3717, 0.5337, 0.903], ["Si", 1.0, 0.781, 0.847], ["O", 0.8508, 0.4094, 0.7431], ["Sc", 0.9953, 0.7433, 0.6628], ["O", 0.165, 0.3391, 0.9642], ["O", 0.9976, 0.405, 0.6898], ["O", 0.1566, 0.8379, 0.6348], ["O", 0.1718, 0.6584, 0.9148], ["Si", 0.2181, 0.4724, 0.7723], ["Sc", 0.9913, 0.6695, 0.9375], ["Si", 0.6119, 0.9826, 0.7506], ["O", 0.0993, 0.472, 0.7963], ["O", 0.0036, 0.0144, 0.6362], ["Sc", 0.4292, 0.8073, 0.8139], ["O", 0.6699, 0.7574, 0.9047], ["Sc", 0.9543, 0.2393, 0.7158], ["O", 0.1041, 0.7117, 0.7556], ["Si", 0.7602, 0.6588, 0.7039], ["O", 0.8734, 0.0176, 0.8543], ["O", 0.2813, 0.0849, 0.7641], ["Si", 0.1549, 0.9781, 0.8974], ["Sc", 0.828, 0.3331, 0.9358], ["O", 0.8524, 0.0603, 0.9108], ["O", 0.5099, 0.9538, 0.7791], ["O", 0.6408, 0.8534, 0.7442], ["Sc", 0.2967, 0.9122, 0.7648], ["O", 0.0419, 0.3777, 0.8536], ["O", 0.3452, 0.5549, 0.6879], ["Sc", 0.0565, 0.6513, 0.8006], ["O", 0.9949, 0.4934, 0.6351], ["O", 0.9978, 0.003, 0.9651], ["Sc", 0.4854, 0.2135, 0.9304], ["O", 0.6868, 0.8265, 0.8115], ["O", 0.5729, 0.3142, 0.7551], ["Sc", 0.0265, 0.2152, 0.8772], ["O", 0.5094, 0.5056, 0.6339], ["O", 0.7659, 0.1425, 0.7508], ["O", 0.4925, 0.5081, 0.9642], ["O", 0.668, 0.3367, 0.9626], ["O", 0.5126, 0.013, 0.726], ["O", 0.7981, 0.128, 0.8114], ["Sc", 0.0178, 0.1568, 0.9404], ["O", 0.8434, 0.7338, 0.8621], ["O", 0.8559, 0.5822, 0.6962], ["O", 0.0125, 0.8367, 0.9118]]}, "structure_after_r2scan": {"lattice_angstrom": [[9.228, 5.328, 0.0], [-9.228, 5.328, 0.0], [0.0, 0.0, 45.789]], "sites_fractional": [["Si", 1.0, 0.5006, 0.5988], ["Si", 0.1663, 0.8358, 0.5998], ["Si", 0.0006, 0.0009, 0.5993], ["Si", 0.1681, 0.3379, 0.5993], ["Si", 0.3374, 0.6694, 0.5985], ["Si", 0.3354, 0.1683, 0.5989], ["Si", 0.5031, 0.5014, 0.5978], ["Si", 0.6726, 0.8344, 0.5971], ["Si", 0.5025, 0.0021, 0.6007], ["Si", 0.6718, 0.3357, 0.5968], ["Si", 0.8352, 0.6666, 0.5983], ["Si", 0.8344, 0.1659, 0.5988], ["C", 0.1686, 0.6683, 0.586], ["C", 0.3352, 0.0013, 0.5861], ["C", 0.1683, 0.1693, 0.586], ["C", 0.3351, 0.5014, 0.585], ["C", 0.5034, 0.836, 0.5855], ["C", 0.502, 0.3337, 0.5848], ["C", 0.6686, 0.6662, 0.5841], ["C", 0.8367, 0.0022, 0.5846], ["C", 0.6683, 0.1665, 0.585], ["C", 0.8367, 0.5017, 0.584], ["C", 0.001, 0.8357, 0.585], ["C", 0.001, 0.3343, 0.5854], ["Si", 0.1668, 0.6669, 0.5441], ["Si", 0.3337, 0.0002, 0.5442], ["Si", 0.1667, 0.1669, 0.544], ["Si", 0.3334, 0.5001, 0.5436], ["Si", 0.5004, 0.8341, 0.5439], ["Si", 0.5001, 0.3332, 0.5434], ["Si", 0.667, 0.6664, 0.5433], ["Si", 0.8342, 0.0005, 0.5435], ["Si", 0.6667, 0.166, 0.5437], ["Si", 0.8343, 0.5004, 0.5432], ["Si", 0.0001, 0.834, 0.5438], ["Si", 0.0, 0.3334, 0.5438], ["C", 0.1667, 0.5, 0.5299], ["C", 0.3333, 0.8333, 0.5299], ["C", 0.1667, 1.0, 0.5299], ["C", 0.3333, 0.3333, 0.5299], ["C", 0.5, 0.6667, 0.5299], ["C", 0.5, 0.1667, 0.5299], ["C", 0.6667, 0.5, 0.5299], ["C", 0.8333, 0.8333, 0.5299], ["C", 0.6667, 1.0, 0.5299], ["C", 0.8333, 0.3333, 0.5299], ["C", 0.0, 0.6667, 0.5299], ["C", 0.0, 0.1667, 0.5299], ["Si", 0.1667, 0.5, 0.4885], ["Si", 0.3333, 0.8333, 0.4885], ["Si", 0.1667, 1.0, 0.4885], ["Si", 0.3333, 0.3333, 0.4885], ["Si", 0.5, 0.6667, 0.4885], ["Si", 0.5, 0.1667, 0.4885], ["Si", 0.6667, 0.5, 0.4885], ["Si", 0.8333, 0.8333, 0.4885], ["Si", 0.6667, 1.0, 0.4885], ["Si", 0.8333, 0.3333, 0.4885], ["Si", 0.0, 0.6667, 0.4885], ["Si", 0.0, 0.1667, 0.4885], ["C", 0.1667, 0.6667, 0.4747], ["C", 0.3333, 0.0, 0.4747], ["C", 0.1667, 0.1667, 0.4747], ["C", 0.3333, 0.5, 0.4747], ["C", 0.5, 0.8333, 0.4747], ["C", 0.5, 0.3333, 0.4747], ["C", 0.6667, 0.6667, 0.4747], ["C", 0.8333, 0.0, 0.4747], ["C", 0.6667, 0.1667, 0.4747], ["C", 0.8333, 0.5, 0.4747], ["C", 0.0, 0.8333, 0.4747], ["C", 0.0, 0.3333, 0.4747], ["Si", 0.1667, 0.6667, 0.4335], ["Si", 0.3333, 0.0, 0.4335], ["Si", 0.1667, 0.1667, 0.4335], ["Si", 0.3333, 0.5, 0.4335], ["Si", 0.5, 0.8333, 0.4335], ["Si", 0.5, 0.3333, 0.4335], ["Si", 0.6667, 0.6667, 0.4335], ["Si", 0.8333, 0.0, 0.4335], ["Si", 0.6667, 0.1667, 0.4335], ["Si", 0.8333, 0.5, 0.4335], ["Si", 0.0, 0.8333, 0.4335], ["Si", 0.0, 0.3333, 0.4335], ["C", 1.0, 0.5, 0.4199], ["C", 0.1667, 0.8333, 0.4199], ["C", 0.0, 0.0, 0.4199], ["C", 0.1667, 0.3333, 0.4199], ["C", 0.3333, 0.6667, 0.4199], ["C", 0.3333, 0.1667, 0.4199], ["C", 0.5, 0.5, 0.4199], ["C", 0.6667, 0.8333, 0.4199], ["C", 0.5, 1.0, 0.4199], ["C", 0.6667, 0.3333, 0.4199], ["C", 0.8333, 0.6667, 0.4199], ["C", 0.8333, 0.1667, 0.4199], ["Si", 1.0, 0.5, 0.3785], ["Si", 0.1667, 0.8333, 0.3785], ["Si", 0.0, 0.0, 0.3785], ["Si", 0.1667, 0.3333, 0.3785], ["Si", 0.3333, 0.6667, 0.3785], ["Si", 0.3333, 0.1667, 0.3785], ["Si", 0.5, 0.5, 0.3785], ["Si", 0.6667, 0.8333, 0.3785], ["Si", 0.5, 1.0, 0.3785], ["Si", 0.6667, 0.3333, 0.3785], ["Si", 0.8333, 0.6667, 0.3785], ["Si", 0.8333, 0.1667, 0.3785], ["C", 0.1667, 0.6667, 0.3648], ["C", 0.3333, 0.0, 0.3648], ["C", 0.1667, 0.1667, 0.3648], ["C", 0.3333, 0.5, 0.3648], ["C", 0.5, 0.8333, 0.3648], ["C", 0.5, 0.3333, 0.3648], ["C", 0.6667, 0.6667, 0.3648], ["C", 0.8333, 0.0, 0.3648], ["C", 0.6667, 0.1667, 0.3648], ["C", 0.8333, 0.5, 0.3648], ["C", 0.0, 0.8333, 0.3648], ["C", 0.0, 0.3333, 0.3648], ["H", 0.1667, 0.6667, 0.3414], ["H", 0.3333, 0.0, 0.3414], ["H", 0.1667, 0.1667, 0.3414], ["H", 0.3333, 0.5, 0.3414], ["H", 0.5, 0.8333, 0.3414], ["H", 0.5, 0.3333, 0.3414], ["H", 0.6667, 0.6667, 0.3414], ["H", 0.8333, 0.0, 0.3414], ["H", 0.6667, 0.1667, 0.3414], ["H", 0.8333, 0.5, 0.3414], ["H", 0.0, 0.8333, 0.3414], ["H", 0.0, 0.3333, 0.3414], ["Si", 0.9976, 0.4979, 0.0002], ["Si", 0.1632, 0.8298, 0.0001], ["Si", 0.9982, 0.9974, 0.0004], ["Si", 0.1652, 0.3316, 0.0005], ["Si", 0.3305, 0.666, 0.0], ["Si", 0.3327, 0.1655, 0.9986], ["Si", 0.4944, 0.4968, 0.9999], ["Si", 0.6645, 0.8342, 0.0003], ["Si", 0.496, 0.9973, 0.9993], ["Si", 0.6629, 0.3324, 0.9988], ["Si", 0.83, 0.6647, 0.0001], ["Si", 0.8316, 0.1645, 1.0], ["C", 0.1639, 0.6642, 0.0139], ["C", 0.3304, 0.9977, 0.013], ["C", 0.1661, 0.1654, 0.0134], ["C", 0.3302, 0.4992, 0.0137], ["C", 0.4976, 0.8323, 0.0135], ["C", 0.4982, 0.3324, 0.0133], ["C", 0.6639, 0.6658, 0.0132], ["C", 0.8314, 0.9989, 0.0138], ["C", 0.6641, 0.1651, 0.0126], ["C", 0.8306, 0.4982, 0.0132], ["C", 0.9973, 0.8305, 0.0135], ["C", 0.9976, 0.3313, 0.0135], ["Si", 0.1662, 0.6661, 0.055], ["Si", 0.3329, 0.9996, 0.0545], ["Si", 0.167, 0.1666, 0.0547], ["Si", 0.3327, 0.4998, 0.0549], ["Si", 0.4995, 0.8332, 0.0548], ["Si", 0.4998, 0.3331, 0.0546], ["Si", 0.6663, 0.6665, 0.0548], ["Si", 0.8329, 1.0, 0.055], ["Si", 0.666, 0.1663, 0.0544], ["Si", 0.8327, 0.4996, 0.0547], ["Si", 0.9996, 0.8327, 0.0549], ["Si", 0.9995, 0.3329, 0.0549], ["C", 0.1667, 0.5, 0.0686], ["C", 0.3333, 0.8333, 0.0686], ["C", 0.1667, 1.0, 0.0686], ["C", 0.3333, 0.3333, 0.0686], ["C", 0.5, 0.6667, 0.0686], ["C", 0.5, 0.1667, 0.0686], ["C", 0.6667, 0.5, 0.0686], ["C", 0.8333, 0.8333, 0.0686], ["C", 0.6667, 1.0, 0.0686], ["C", 0.8333, 0.3333, 0.0686], ["C", 0.0, 0.6667, 0.0686], ["C", 0.0, 0.1667, 0.0686], ["Si", 0.1667, 0.5, 0.11], ["Si", 0.3333, 0.8333, 0.11], ["Si", 0.1667, 1.0, 0.11], ["Si", 0.3333, 0.3333, 0.11], ["Si", 0.5, 0.6667, 0.11], ["Si", 0.5, 0.1667, 0.11], ["Si", 0.6667, 0.5, 0.11], ["Si", 0.8333, 0.8333, 0.11], ["Si", 0.6667, 1.0, 0.11], ["Si", 0.8333, 0.3333, 0.11], ["Si", 0.0, 0.6667, 0.11], ["Si", 0.0, 0.1667, 0.11], ["C", 0.1667, 0.6667, 0.1238], ["C", 0.3333, 0.0, 0.1238], ["C", 0.1667, 0.1667, 0.1238], ["C", 0.3333, 0.5, 0.1238], ["C", 0.5, 0.8333, 0.1238], ["C", 0.5, 0.3333, 0.1238], ["C", 0.6667, 0.6667, 0.1238], ["C", 0.8333, 0.0, 0.1238], ["C", 0.6667, 0.1667, 0.1238], ["C", 0.8333, 0.5, 0.1238], ["C", 0.0, 0.8333, 0.1238], ["C", 0.0, 0.3333, 0.1238], ["Si", 0.1667, 0.6667, 0.165], ["Si", 0.3333, 0.0, 0.165], ["Si", 0.1667, 0.1667, 0.165], ["Si", 0.3333, 0.5, 0.165], ["Si", 0.5, 0.8333, 0.165], ["Si", 0.5, 0.3333, 0.165], ["Si", 0.6667, 0.6667, 0.165], ["Si", 0.8333, 0.0, 0.165], ["Si", 0.6667, 0.1667, 0.165], ["Si", 0.8333, 0.5, 0.165], ["Si", 0.0, 0.8333, 0.165], ["Si", 0.0, 0.3333, 0.165], ["C", 1.0, 0.5, 0.1786], ["C", 0.1667, 0.8333, 0.1786], ["C", 0.0, 0.0, 0.1786], ["C", 0.1667, 0.3333, 0.1786], ["C", 0.3333, 0.6667, 0.1786], ["C", 0.3333, 0.1667, 0.1786], ["C", 0.5, 0.5, 0.1786], ["C", 0.6667, 0.8333, 0.1786], ["C", 0.5, 1.0, 0.1786], ["C", 0.6667, 0.3333, 0.1786], ["C", 0.8333, 0.6667, 0.1786], ["C", 0.8333, 0.1667, 0.1786], ["Si", 1.0, 0.5, 0.22], ["Si", 0.1667, 0.8333, 0.22], ["Si", 0.0, 0.0, 0.22], ["Si", 0.1667, 0.3333, 0.22], ["Si", 0.3333, 0.6667, 0.22], ["Si", 0.3333, 0.1667, 0.22], ["Si", 0.5, 0.5, 0.22], ["Si", 0.6667, 0.8333, 0.22], ["Si", 0.5, 1.0, 0.22], ["Si", 0.6667, 0.3333, 0.22], ["Si", 0.8333, 0.6667, 0.22], ["Si", 0.8333, 0.1667, 0.22], ["C", 0.1667, 0.6667, 0.2337], ["C", 0.3333, 0.0, 0.2337], ["C", 0.1667, 0.1667, 0.2337], ["C", 0.3333, 0.5, 0.2337], ["C", 0.5, 0.8333, 0.2337], ["C", 0.5, 0.3333, 0.2337], ["C", 0.6667, 0.6667, 0.2337], ["C", 0.8333, 0.0, 0.2337], ["C", 0.6667, 0.1667, 0.2337], ["C", 0.8333, 0.5, 0.2337], ["C", 0.0, 0.8333, 0.2337], ["C", 0.0, 0.3333, 0.2337], ["H", 0.1667, 0.6667, 0.2571], ["H", 0.3333, 0.0, 0.2571], ["H", 0.1667, 0.1667, 0.2571], ["H", 0.3333, 0.5, 0.2571], ["H", 0.5, 0.8333, 0.2571], ["H", 0.5, 0.3333, 0.2571], ["H", 0.6667, 0.6667, 0.2571], ["H", 0.8333, 0.0, 0.2571], ["H", 0.6667, 0.1667, 0.2571], ["H", 0.8333, 0.5, 0.2571], ["H", 0.0, 0.8333, 0.2571], ["H", 0.0, 0.3333, 0.2571], ["O", 0.6483, 0.1674, 0.9182], ["Si", 0.4033, 0.4189, 0.8829], ["Sc", 0.8207, 0.9767, 0.666], ["Sc", 0.3222, 0.8396, 0.9361], ["Sc", 0.1659, 0.1862, 0.6586], ["O", 0.2509, 0.3165, 0.8646], ["O", 0.3434, 0.1687, 0.9635], ["O", 0.7657, 0.1385, 0.6905], ["O", 0.6057, 0.247, 0.6845], ["O", 0.8772, 0.4947, 0.9094], ["O", 0.4643, 0.3366, 0.9022], ["O", 0.3301, 0.6379, 0.8451], ["O", 0.9444, 0.7475, 0.8126], ["O", 0.3613, 0.6229, 0.7772], ["O", 0.1563, 0.8134, 0.9642], ["Sc", 0.6864, 0.6374, 0.8292], ["O", 0.8395, 0.6599, 0.6335], ["O", 0.8452, 0.8037, 0.6866], ["Sc", 0.8588, 0.881, 0.8911], ["O", 0.0428, 0.6472, 0.8504], ["O", 0.0132, 0.1248, 0.6897], ["O", 0.3011, 0.9994, 0.9108], ["O", 0.4196, 0.4582, 0.7385], ["Sc", 0.7433, 0.4895, 0.7674], ["Sc", 0.2223, 0.4337, 0.8331], ["O", 0.3391, 0.1841, 0.6353], ["O", 0.588, 0.552, 0.6905], ["O", 0.2595, 0.3531, 0.7912], ["O", 0.7355, 0.6437, 0.7393], ["Sc", 0.5183, 0.3363, 0.6573], ["Sc", 0.5205, 0.6808, 0.6575], ["O", 0.034, 0.34, 0.9124], ["O", 0.1019, 0.0919, 0.9021], ["Sc", 0.8713, 0.2888, 0.7864], ["O", 0.992, 0.4945, 0.9639], ["O", 0.602, 0.5259, 0.7918], ["Si", 0.4125, 0.4598, 0.7033], ["O", 0.8363, 0.1633, 0.9632], ["Sc", 0.217, 0.5019, 0.9358], ["O", 0.6031, 0.8615, 0.6809], ["Sc", 0.6473, 0.6609, 0.944], ["O", 0.2528, 0.8127, 0.8055], ["Sc", 0.0327, 0.5139, 0.8829], ["O", 0.4912, 0.988, 0.963], ["O", 0.8231, 0.6614, 0.9634], ["Si", 0.7368, 0.9662, 0.8302], ["Sc", 0.4844, 0.726, 0.8799], ["O", 0.5073, 0.0071, 0.6364], ["Sc", 0.0239, 0.5652, 0.7207], ["O", 0.679, 0.3406, 0.6327], ["Sc", 0.6568, 0.9928, 0.9326], ["O", 0.6865, 0.8311, 0.6325], ["O", 0.349, 0.3034, 0.6877], ["Sc", 0.6596, 0.2344, 0.7256], ["O", 0.3453, 0.6654, 0.6348], ["O", 0.1146, 0.9224, 0.862], ["O", 0.4781, 0.8489, 0.9107], ["O", 0.3244, 0.6684, 0.964], ["Sc", 0.1708, 0.5426, 0.663], ["O", 0.5167, 0.5367, 0.8583], ["O", 0.1179, 0.3917, 0.7438], ["O", 0.8395, 0.4453, 0.7997], ["Sc", 0.8189, 0.3106, 0.6602], ["Sc", 0.5448, 0.0066, 0.6785], ["O", 0.6631, 0.8358, 0.9639], ["Sc", 0.5667, 0.6557, 0.7631], ["O", 0.1392, 0.6834, 0.6863], ["O", 0.8327, 0.1615, 0.635], ["O", 0.1676, 0.3453, 0.6358], ["O", 0.5792, 0.9042, 0.8472], ["Sc", 0.3849, 0.2825, 0.7686], ["O", 0.3649, 0.5252, 0.9036], ["Si", 0.9927, 0.7677, 0.847], ["O", 0.8499, 0.3975, 0.7428], ["Sc", 0.993, 0.732, 0.6621], ["O", 0.1601, 0.3325, 0.9642], ["O", 0.9991, 0.3973, 0.6897], ["O", 0.1548, 0.8352, 0.635], ["O", 0.1669, 0.6503, 0.915], ["Si", 0.2162, 0.46, 0.7729], ["Sc", 0.9876, 0.6621, 0.9381], ["Si", 0.6033, 0.9708, 0.7503], ["O", 0.0955, 0.458, 0.7965], ["O", 0.0013, 0.0122, 0.6358], ["Sc", 0.4226, 0.7932, 0.8139], ["O", 0.6636, 0.7474, 0.9043], ["Sc", 0.9523, 0.2297, 0.7156], ["O", 0.0986, 0.6974, 0.7566], ["Si", 0.7598, 0.6517, 0.7041], ["O", 0.8671, 0.0033, 0.8539], ["O", 0.2831, 0.0791, 0.7653], ["Si", 0.1489, 0.9677, 0.8974], ["Sc", 0.8226, 0.3261, 0.9366], ["O", 0.8473, 0.0509, 0.9106], ["O", 0.4998, 0.9399, 0.7787], ["O", 0.6303, 0.84, 0.7439], ["Sc", 0.2885, 0.9007, 0.7657], ["O", 0.0336, 0.3652, 0.8535], ["O", 0.3451, 0.5496, 0.6882], ["Sc", 0.0522, 0.6361, 0.8014], ["O", 0.9942, 0.4935, 0.6354], ["O", 0.9945, 0.9976, 0.9651], ["Sc", 0.4805, 0.2037, 0.9313], ["O", 0.681, 0.8089, 0.8112], ["O", 0.5735, 0.3055, 0.7548], ["Sc", 0.0157, 0.2028, 0.8774], ["O", 0.5082, 0.5021, 0.634], ["O", 0.7585, 0.1291, 0.7509], ["O", 0.4903, 0.5034, 0.9643], ["O", 0.664, 0.3311, 0.9627], ["O", 0.5082, 0.0046, 0.7255], ["O", 0.7914, 0.1107, 0.8107], ["Sc", 0.0141, 0.1499, 0.9406], ["O", 0.8359, 0.7204, 0.862], ["O", 0.8544, 0.5736, 0.6963], ["O", 0.0061, 0.8266, 0.9118]]}, "definitions": "The barrier for holes is the channel's valence edge less the insulator's, and that for electrons is the insulator's conduction edge less the channel's. By our own rule, the glass's valence edge passes over one filled level for every 20 anions, which in oxides usually puts it 0.2 to 0.7 eV under the highest, and with nitrogen can put it further. Its conduction edge passes over up to as many empty levels that are spread over fewer than ten atoms.", "run_times": ["r²SCAN and HSE06 on the channel's crystal (8 atoms): 8 s on 16 vCPUs (Intel Xeon).", "melt, quench and vibrations of the glass with PET-MAD, 6 runs (104 atoms): 2,207 to 3,698 s each on 4 vCPUs (AMD EPYC).", "r²SCAN relaxation of the glass in the DFT code, 6 runs (104 atoms): 106 to 353 s each on 16 vCPUs (AMD EPYC, Intel Xeon).", "levels of the glass in the DFT code, once with HSE06 and twice with dielectric-dependent PBE0, 6 runs (104 atoms): 241 to 476 s each on 16 vCPUs (AMD EPYC, Intel Xeon).", "melt and quench of the insulator on the channel with PET-MAD, 10 runs (284 atoms): 1,145 to 1,825 s each on 16 vCPUs (AMD EPYC, Intel Xeon).", "r²SCAN relaxation of the stack in the DFT code, 10 runs (380 atoms): 233 to 642 s each on 16 vCPUs (Intel Xeon)."]}